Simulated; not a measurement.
{"formula": "Sr2CuAgP2", "space_group": "P-6m2", "property": "band gap", "method": {"name": "HSE06, without phonons or spin–orbit coupling, but for the values that name the coupling", "program": "dft", "known_error": "In our tests on 80 compounds of Cu or Ag, HSE06 missed the measured gap by 0.35 eV on average, and was usually too narrow."}, "notes": ["HSE06's band edges were sought on its k-mesh, at points where the ground state's bands lie at or near their edges, and where its own levels pointed to a narrower gap. So a place that symmetry doesn't fix is usually taken from those bands, and is only rough.", "Coordinates of k are in the reciprocal axes of the conventional cell."], "structure": {"cell": {"a": 4.272, "c": 8.394}, "sites": [["Sr", "2g", 0, 0, 0.247], ["Cu", "1c", "1/3", "2/3", 0], ["Ag", "1f", "2/3", "1/3", 0.5], ["P", "1d", "1/3", "2/3", 0.5], ["P", "1e", "2/3", "1/3", 0]], "relaxed_in": "r²SCAN", "starting_structure": "a calculated one from the Open Quantum Materials Database"}, "values": {"band_gap_eV": 0.65, "gap_type": "indirect", "valence_top_at": "Γ", "conduction_bottom_at": "near k = (0.5, 0, 0.14)", "least_direct_gap_eV": 1.08, "least_direct_gap_at": "Γ", "band_gap_with_spin_orbit_eV": 0.63}, "ground_state": {"method": "r²SCAN", "program": "dft", "energy_above_hull_meV_per_atom": 30, "band_gap_eV": 0.25, "magnetic_order": "none"}, "notes_on_the_results": {"notes": ["The gap with spin–orbit coupling is HSE06's, less the 0.02 eV that the coupling takes from the gap in r²SCAN on this structure."]}, "run_times": {"this_property": ["HSE06 single point with band energies (6 atoms, 196 k-points, bands at 4 k-points): 25 s on 16 vCPUs (AMD EPYC).", "r²SCAN+SOC single point with band energies (6 atoms, 196 k-points, with a search for the band edges over many further k-points): 15 s on 16 vCPUs (AMD EPYC).", "Together these used 11 vCPU-minutes.", "Of these, the runs added for a study of the band edges with spin–orbit coupling (methods run: r²SCAN+SOC) used 4.0 vCPU-minutes.", "A calculation may also rest on runs that weren't added for it."]}}